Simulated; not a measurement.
{"formula": "FeNiZn", "space_group": "I4mm", "property": "magnetic moments under pressure", "method": {"name": "r²SCAN, from cells of slightly less and more volume with the shape and atoms relaxed, at 0 K", "program": "dft", "known_error": "In our tests of r²SCAN on three strongly magnetic metals, the net moment's fall with pressure was within 12% of the measured one in two of them, but three times too small in YFe₂, and in 29 crystals whose d ln m/d ln V was 1 or more, another meta-GGA found no magnetic order in half, and typically differed by a factor of two in the rest."}, "notes": ["The remaining notes are on the crystal's structure and ground state.", "r²SCAN puts the magnetic metals Cr, Fe and Co too low in energy beside many of their compounds, so one that has been made can seem unstable, most of all where that element is among its competing phases.", "r²SCAN can give a metal moments that are too large, or that the real one lacks, and can choose the wrong order."], "caution": "The crystal's structure or ground state is in some doubt; see the notes after the results.", "structure": {"cell": {"a": 2.574, "c": 10.677}, "sites": [["Fe", "2a", 0, 0, 0], ["Ni", "2a", 0, 0, 0.3416], ["Zn", "2a", 0, 0, 0.6786]], "relaxed_in": "r²SCAN", "starting_structure": "a calculated one from the Alexandria database"}, "values": {"log_moment_slope_with_log_volume": 0.76, "hydrostatic_bulk_modulus_GPa": 155}, "ground_state": {"method": "r²SCAN", "program": "dft", "energy_above_hull_meV_per_atom": 89, "magnetic_order": "ferromagnetic", "kind_of_order_is_decided_in_this_method": false}, "notes_on_the_results": {"notes": ["With 2% less and more volume (steps of 0.02 in ln V), and the shape and atoms relaxed, in the same magnetic order, the pressure changes by +3.23 and −2.95 GPa, which is a bulk modulus of 155 GPa. Each 1% of volume changes a by 0.33% and c by 0.35%.", "The integral of the spin density's size, which is 1.25 μB per atom, changes by −1.55% when squeezed and by +1.48% when stretched, so d ln m/d ln V is 0.76. The net moment changes by −0.049 and +0.046 μB per formula unit.", "The remaining notes are on the crystal's structure and ground state.", "The magnetic order is undecided, since the lowest states are too close to rank with confidence."]}, "run_times": {"this_property": ["r²SCAN relaxation in a fixed cell, 7 runs (3 atoms, 6,561 k-points, spin-polarised): from 9 s to 26 s (both of those: 3 steps) on 16 vCPUs, summing to 2.0 min."]}}